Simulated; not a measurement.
{"formula": "Cu2V2O7", "space_group": "C2/m", "property": "orbital make-up of the electronic states", "method": {"name": "r²SCAN+U (U = 3 eV on Cu and 1 eV on V), with Löwdin's projections of the states", "program": "our DFT code", "known_error": "In our tests on eleven compounds of Cr to Ni, VASP's U, which acts on other orbitals than our DFT code's, gave the d states 1 to 9 points more of the valence edge, in one made the lowest empty state another band's, and moved the d states' centre up by up to 0.4 eV and the anion's p down by up to 0.6 in the five where those were compared, while another choice of orbitals often changes a share by 10 to 60% of itself."}, "notes": ["Our DFT code projects the states on free atoms' orbitals, made orthogonal by Löwdin's method, and our own script averages over energy, so counts and shares are approximate.", "A shell's centre is the mean energy of the middle 80% of its filled states, over all its element's atoms, and its marks are the means around their 10% and 90% points. Its count includes its share of the bonds, so a formally empty shell has one too.", "What a shell has below the lowest energy that is counted, as in the 2s bands of N, O and F, is left out, so its count can be short.", "Energies are from the valence-band top, and states are counted down to −12 eV. A shell may have gaps between its marks, so its centre is a mean and needn't be a level. Weight in a distant band can pull a mark far out, and the centre too.", "The U lowers the filled states of the shell that it acts on and raises the empty ones, so these figures depend on its size.", "The shares of the highest filled and the lowest empty state are means over any states that are degenerate with them. Those within 0.3 eV can differ, since a flatter band nearby can outweigh that state.", "The rest of the states lies in shells that aren't named, such as most elements' outer s, or in no orbital, as between the atoms. Most metals' empty p shells aren't projected on, so their neighbours' counts and shares take in part of that weight.", "The remaining notes are on the crystal's structure and ground state.", "In our tests on ten oxides and oxychlorides of divalent Cu, the gap in r²SCAN with a U missed measured ones by 0.4 eV on average, and was from 1.0 too narrow to 0.4 too wide.", "r²SCAN+U can choose the wrong magnetic order, or give one to a crystal that really has none."], "caution": "The crystal's structure or ground state is in some doubt; see the notes after the results.", "structure": {"cell": {"a": 7.472, "b": 8.193, "c": 5.094, "beta": 112.57}, "sites": [["Cu", "4g", 0, 0.3207, 0], ["V", "4i", 0.2032, 0, 0.4089], ["O", "2c", 0, 0, 0.5], ["O", "4i", 0.4051, 0, 0.7311], ["O", "8j", 0.1938, 0.1671, 0.2154]], "relaxed_in": "r²SCAN+U (U = 3 eV on Cu and 1 eV on V)", "starting_structure": "a calculated one from the Alexandria database"}, "values": {"filled_shells": {"Cu 3d": {"electrons_per_atom": 9.1, "centre_eV": -3.04, "lower_mark_eV": -5.2, "upper_mark_eV": -1.0}, "V 3d": {"electrons_per_atom": 2.9, "centre_eV": -3.29, "lower_mark_eV": -4.9, "upper_mark_eV": -1.4}, "O 2p": {"electrons_per_atom": 4.9, "centre_eV": -2.44, "lower_mark_eV": -4.7, "upper_mark_eV": -0.4}}, "shares_within_0.3_eV_of_the_valence_band_top_percent": {"O 2p": 80, "Cu 3d": 14, "V 3d": 4, "the rest": 2}, "shares_within_0.3_eV_of_the_conduction_band_bottom_percent": {"Cu 3d": 55, "V 3d": 21, "O 2p": 18, "the rest": 5}, "shares_of_the_highest_filled_state_percent": {"O 2p": 84, "Cu 3d": 14, "V 3d": 1, "the rest": 1}, "shares_of_the_lowest_empty_state_percent": {"Cu 3d": 51, "V 3d": 31, "O 2p": 13, "the rest": 5}}, "ground_state": {"method": "r²SCAN+U", "program": "our DFT code", "energy_above_hull_meV_per_atom": 16, "magnetic_order": "antiferromagnetic"}, "notes_on_the_results": {"notes": ["The remaining notes are on the crystal's structure and ground state.", "The crystal lies 16 meV per atom above another structure of this formula, a measured one (COD 9009357) in space group C2/c.", "In rougher runs, whose k-points may differ, another magnetic order lies only 2.4 meV per Cu above the one that is given, and has a gap in r²SCAN+U that is about 0.3 eV narrower.", "The electrons with a U may settle in several states, and this is the lowest that a search found in this cell."]}, "run_times": {"this_property": ["Our DFT code, r²SCAN+U single point with density of states (11 atoms, 150 k-points, 1,452-point k-mesh for the density of states, spin-polarised): 50 s on 16 vCPUs (AMD EPYC)."]}}